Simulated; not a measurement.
{"formula": "CaWO4", "space_group": "I4_1/a", "property": "the bulk modulus, at the volume where the RPA's energy is least", "method": {"name": "the RPA on the bulk modulus, starting from the crystal as relaxed in r²SCAN", "program": "VASP 6.6.1; our DFT code", "by_quantity": ["bulk modulus: RPA"], "in_general": "Exact exchange plus correlation in the random-phase approximation (RPA), on r²SCAN's orbitals, at five volumes, without vibrations. The ground state's own method gives the curve's shape. Against measurements listed by Goldzak et al. (2022) and Levämäki et al. (2014), it missed on average by 2% for seven simple insulators, 4% for ten nonmagnetic transition metals and 7% for five soft metals. r²SCAN missed by 3, 8 and 6%. VASP gives the exchange and correlation energies, or our DFT code for a soft metal, and in a check the other repeats them. Our own scripts choose the cells, combine and extrapolate the runs, and fit the curve.", "caveats": ["VASP freezes the 4f shell of W, which can tilt the RPA's energy with the volume. In our tests at two volumes 15% apart, VASP favoured the smaller more than a second program, our DFT code, did, by 25 meV per atom in HfO₂, 11 in KTaO₃ and 15 in WO₃.", "The error allows for that.", "The error is judged from the energies' scatter and their changes with the settings, and from the error of the volume, on which a modulus depends steeply. It leaves out the RPA's own error."]}, "notes": ["VASP calculated the energy by the RPA, with exact exchange, on r²SCAN's orbitals, at 10.63, 11.75, 12.98, 14.35 and 15.86 Å³ per atom. The cell's shape changes as it does under a slight pressure in r²SCAN. At each volume, r²SCAN relaxed the atoms.", "VASP freezes the 4f shell of W, which can tilt the RPA's energy with the volume. In our tests at two volumes 15% apart, VASP favoured the smaller more than a second program, our DFT code, did, by 25 meV per atom in HfO₂, 11 in KTaO₃ and 15 in WO₃. The error allows for that.", "The error is judged from the energies' scatter and their changes with the settings, and from the error of the volume, on which a modulus depends steeply. It leaves out the RPA's own error. The calculations went as far as 27 k-points."], "values": {"bulk_modulus_by_the_RPA_in_GPa": 79}, "structure": {"origin_choice": 2, "cell": {"a": 5.241, "c": 11.345}, "sites": [["Ca", "4a", 0, 0.25, 0.125], ["W", "4b", 0, 0.25, 0.625], ["O", "16f", 0.1539, 0.0086, 0.7109]], "relaxed_in": "r²SCAN", "starting_structure": "a measured one from the Crystallography Open Database"}, "notes_on_the_results": {"notes": ["Bulk modulus by the RPA: 79 ± 8 GPa, at zero pressure and without vibrations. That is at 12.99 Å³ per atom, where its energy is least.", "From the same cells r²SCAN gives 84 GPa, at its own 12.98 Å³ per atom. The two methods' own moduli differ by no more than the error, so this doesn't settle which is the larger.", "At those volumes the RPA's energy lies 157, 38, 0, 30 and 106 meV per atom above the lowest of them, and r²SCAN's figures are 165, 38, 0, 31 and 111.", "r²SCAN's curve is scaled and tilted to fit the RPA's energies, which scatter about it by 1.1 meV per atom. The symmetry is kept, so nothing here tests whether the crystal is stable."], "on_the_method": {"uncertainty_of_the_calculation": {"bulk modulus": "7.4 GPa"}}}, "run_times": {"this_calculation": ["Our DFT code, r²SCAN relaxation in a fixed cell, 7 runs (12 atoms, 245 k-points): from 11 s to 54 s (both of those: 5 steps) on 16 vCPUs, summing to 2.6 min."]}}